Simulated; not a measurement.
{"formula": "InSb", "space_group": "P6_3mc", "property": "point defect", "of": {"defect": "Mg on In's site"}, "method": {"name": "DD-RSH-CAM supercell at one k-point, with the atoms held where r²SCAN+rVV10 left them after a search in PBEsol, and corrected for its size", "program": "VASP 6.6.1, with our DFT code for the band gap and the permittivities, and pydefect 0.10.1 for the correction", "known_error": "Four deep acceptors' levels were 0.4 to 1.2 eV deeper than measured."}, "notes": ["Those differ slightly, which adds to the error of any difference between the runs, and can by itself fail a check.", "Only the nearest neighbours are listed, so longer bonds may be left out.", "A shallow level's depth isn't the hybrid's own, since the model takes its mass and permittivity from the study in r²SCAN.", "The remaining notes are on the crystal's structure and ground state.", "A real form can lie above another if it is made at high pressure or temperature. DFT can also misrank two forms, as r²SCAN puts rutile above anatase, and hcp Co above bcc.", "With spin–orbit coupling a gap in r²SCAN+rVV10 is usually too narrow, so it needn't be nearer the real one than the gap without."], "caution": "Some of these results are doubtful; see the notes after them.", "values": {"host_band_gap_eV": 0.45, "stable_charges": [0, -1], "transition_levels": [{"charges": "0/-1", "above_valence_band_eV": 0.03, "below_conduction_band_eV": 0.42, "kind": "shallow acceptor"}]}, "measured": ["Measured on InSb (F-43m): defect level above the valence band 0.0099 eV (for Mg, acceptor)."], "structure": {"cell": {"a": 4.597, "c": 7.575}, "sites": [["In", "2b", "1/3", "2/3", 0], ["Sb", "2b", "1/3", "2/3", 0.3737]], "relaxed_in": "r²SCAN+rVV10", "starting_structure": "a calculated one from the Materials Project"}, "ground_state": {"method": "r²SCAN+rVV10", "program": "our DFT code", "energy_above_hull_meV_per_atom": 9, "magnetic_order": "none"}, "notes_on_the_results": {"notes": ["Charges from +1 to −1 were calculated, in a supercell of 48 atoms whose images lie 11.9 Å apart. There, at one mean-value k-point, away from Γ, VASP relaxed six defect structures with PBEsol, and then, with r²SCAN+rVV10, the best at each charge that the defect held. A relaxation stops, often at its first step in the second functional, once it is predicted to gain under 4 meV more in the first or 8 meV in the second, and that gain is counted. One that runs out of steps may have up to 50 meV left. The size correction (after Kumagai and Oba) uses a static permittivity of 14.0 to 15.3 by axis, from our DFT code's perturbation theory with r²SCAN. That functional gives this crystal a direct gap of only 0.14 eV, so the permittivity is a rough one, from a coarse k-mesh that avoids the points of high symmetry.", "VASP then ran DD-RSH-CAM on two of the defect's structures and on the perfect cell, with the atoms held. Those are the states that were stable in r²SCAN or might become so, and the hybrid hasn't tested any other charge. The valence-band top is the perfect cell's highest level, moved by r²SCAN's step from its k-point to the true top, and the gap of 0.5 eV is DD-RSH-CAM's by our DFT code. Spin–orbit coupling is left out, and may narrow that gap by up to a few tenths of an eV. DD-RSH-CAM's share of exact exchange falls from 100% at short range to 7% at long range, which is the inverse of the crystal's electronic permittivity, and is half way between at 0.4 Å.", "As the Fermi level rises through the gap, the defect's charge goes from 0 to −1. (0/−1) is shallow: no deeper state of its hole was found, and a hydrogen-like model with a calculated band mass of 0.44 free-electron masses binds it by roughly 0.029 eV. No positive state was found to be stable in the gap.", "Counting from the valence-band top, the study from r²SCAN+rVV10's energies, in HSE06's gap of 0.4 eV, has (0/−1) shallow, about 0.029 eV from the valence-band top by a hydrogen-like model.", "At a charge of −1, it has 4 Sb at 2.78 Å, where In had 4 Sb at 2.82 Å.", "In DD-RSH-CAM some of the charge is in a band at a charge of 0, so that state is left out.", "These further numbers aren't settled. A state at a charge of 0 isn't counted, since some of the charge is in a band. If it is counted, then by DD-RSH-CAM's own states, at 0 and −1, (0/−1) lies 0.04 eV inside the valence band. The energy of so spread a hole depends on the cell. At its one k-point, the perfect crystal's highest filled level lies 0.32 eV below the valence-band top, and the hole gains up to 0.11 eV by exchange with itself.", "The remaining notes are on the crystal's structure and ground state.", "The crystal lies 9 meV per atom above another structure of this formula, a measured one (COD 9008853) in space group F-43m.", "In r²SCAN+rVV10, a gap as narrow as this crystal's is often half the real one, or less."]}, "run_times": {"this_property": ["Our DFT code, r²SCAN DFPT permittivity and Born charges with their ground state (4 atoms, 320 k-points, 600-point k-mesh for the density and further k-points of its own for the field's response): 1.9 min on 4 vCPUs (AMD EPYC).", "Our DFT code, RPA@r²SCAN dielectric matrix at one q-point with its ground state (4 atoms, 4 k-points, 1,244 empty bands, 150 eV screening cutoff): 8 s on 16 vCPUs (AMD EPYC).", "Our DFT code, DD-RSH-CAM single point (4 atoms, 144 k-points): 28 s on 16 vCPUs (AMD EPYC).", "Our DFT code, DD-RSH-CAM's screened stand-in single point with band energies (4 atoms, 144 k-points, bands at 3 k-points): 52 s on 16 vCPUs (AMD EPYC).", "Our DFT code, r²SCAN single point, 2 runs (4 atoms): 12 s (75 k-points) and 14 s (320 k-points) on 4 vCPUs (Intel Xeon).", "Our DFT code, r²SCAN single point with band energies, 3 runs (4 atoms, 196 k-points): from 5 s (bands at 4 k-points) to 25 s (bands at 90 k-points) on 4 vCPUs, summing to 43 s.", "Our DFT code, HSE06 single point (4 atoms, 144 k-points): 15 s on 16 vCPUs (AMD EPYC).", "Our DFT code, HSE06 single point with band energies, 2 runs (4 atoms, 144 k-points, bands at 3 k-points): 29 to 39 s each on 16 vCPUs.", "Our DFT code, r²SCAN DFPT permittivity and Born charges with their ground state (4 atoms, 75 k-points): 98 s on 4 vCPUs (AMD EPYC).", "Our DFT code, r²SCAN DFPT Γ-point phonons with their ground state (4 atoms, 75 k-points): 3.7 min on 4 vCPUs (AMD EPYC).", "pydefect, finite-size charge corrections, 6 runs: 2 to 3 s each on 4 vCPUs, summing to 13 s.", "Its runs, timed or not, include those on the perfect crystal, and the semilocal search for the defect's structures."]}}